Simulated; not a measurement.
{"formula": "SnSbAs", "space_group": "P3m1", "property": "Mössbauer parameters", "of": {"nucleus": "119Sn"}, "method": {"name": "r²SCAN+rVV10", "program": "dft", "known_error": "In our tests its isomer shifts missed 27 measured ones by 0.12 mm/s on average, and its splittings were typically a quarter off, and too large for tin(II)."}, "notes": ["The parameters are for atoms at rest. Velocities are for the γ ray of 23.87 keV. The splitting has the sign of eQVzz, for the excited level's tabulated quadrupole moment Q of −132 mb (Stone, IAEA, INDC(NDS)-0833, 2021).", "The isomer shift is against CaSnO₃ or SnO₂, from the density at the nucleus by a straight line that is fitted to the measured shifts of 27 sites. How well it ranks similar crystals hasn't been tested.", "Spin–orbit coupling is left out, which can move the gradients at and beside Sn and Sb. In our tests it moved some heavy elements' by next to nothing, and Bi's in Bi₂Se₃ by over half."], "values": {"sites": {"Sn": {"isomer_shift_mm_per_s": 2.41, "quadrupole_splitting_mm_per_s": 0.08, "Vzz_1e21_V_per_m2": -0.97, "asymmetry": 0, "Vzz_axis": "along c"}}}, "structure": {"cell": {"a": 4.122, "c": 5.166}, "sites": [["Sn", "1a", 0, 0, 0], ["Sb", "1b", "1/3", "2/3", 0.3614], ["As", "1c", "2/3", "1/3", 0.6919]], "relaxed_in": "r²SCAN+rVV10", "starting_structure": "a calculated one from the Alexandria database"}, "ground_state": {"method": "r²SCAN+rVV10", "program": "dft", "energy_above_hull_meV_per_atom": 120, "magnetic_order": "none"}, "notes_on_the_results": {"notes": ["At Sn, a coarser mesh of k-points changes the quadrupole splitting by 0.01 mm/s.", "By Löwdin's projections, Sn's valence shell holds 1.56 s and 2.36 p electrons, of which the p orbital along the axis of Vzz holds 0.80 electrons, and the two across it 0.78 each on average. These counts move charge from anions to cations, so they compare only between sites with like neighbours, and to about 0.03 electron. In our tests an imbalance of under 0.2 electron followed the gradient poorly. In a few test crystals an s electron was worth about +3.6 mm/s of shift, and a p electron −0.4."]}, "run_times": {"this_property": ["r²SCAN+rVV10 single point with electric field gradients, 2 runs (3 atoms): 8 s (6,174 k-points) and 26 s (13,122 k-points) on 16 vCPUs (Intel Xeon).", "r²SCAN+rVV10 single point (3 atoms, 3,328 k-points): 47 s on 4 vCPUs (Intel Xeon).", "Together these used 12 vCPU-minutes."]}}